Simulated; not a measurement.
{"material": "monolayer PtTe₂ on VTe₂", "family": "contacts to monolayer semiconductors", "design": {"channel": "1T-PtTe2", "contact": "VTe2", "face": null}, "system": "monolayer PtTe₂ on VTe₂", "channel": "PtTe₂", "contact": "VTe₂", "contact_structure": "1T", "contact_face": "(0001)", "method": "One unstrained sheet on a slab of the contact, relaxed in r²SCAN+rVV10 by our DFT code, with 0.1 eV of Gaussian smearing, from a structure that the learned potential PET-MAD had chosen and relaxed. The free sheet's HSE06 band edges, with spin–orbit shifts from r²SCAN in VASP, are placed by the electrostatic potential at the sheet's innermost atoms. The values are the cells' weighted mean.", "check_against_measurements": {"summary": "Against published spectra of 18 monolayers on clean conductors (such as those of Bruix et al.), hole barriers were 0.20 eV off (root mean square, and 0.64 at worst), and the change from one channel to another 0.13 eV off, while three monolayer transistors' electron barriers (Xing et al. and Liu et al.) were 0.16 to 0.63 eV under the calculated ones. The change from one contact to another is much less sure: in those spectra it was 0.23 eV off, no better than predicting no change (0.20), and in devices, mostly of thicker flakes that were calculated as one sheet, it was 0.34 eV off against 0.42, a gain that rests on one laboratory's series, with only 5 of 14 large calculated changes measured at half their size or more. One more measured contact gave no result, as its relaxation didn't settle. A later comparison, with one spectrum each of MoSSe, WSSe, PtTe₂, phosphorene, arsenene and PbI₂ (such as that of Sakano et al.), was worse: their hole barriers were 0.38 eV off (0.73 for phosphorene), and a change of channel 0.41 eV, against 0.73 for predicting none. Beyond those, only the dichalcogenides of Mo and W, PtSe₂, InSe and GaSe were compared. The other properties, the metallic compounds and most of the other contacts weren't.", "properties": {"electron barrier": {"bar": "missed, with an error of 0.23 eV in a change of contact in spectra, against 0.20 for predicting no change, though it met the bar in devices and, over all the spectra, for a change of channel", "least_change_taken_as_resolved": "0.45 eV"}, "hole barrier": {"bar": "missed, with an error of 0.23 eV in a change of contact in spectra, against 0.20 for predicting no change, though it met the bar in devices and, over all the spectra, for a change of channel", "least_change_taken_as_resolved": "0.45 eV"}}, "failed": {"a barrier's change between two contacts, against spectra": "an error in a change of 0.23 eV, against a bar of 0.40 and 0.20 for predicting no change, though it beat that against devices"}}, "limits": "This is an ideal, clean and static contact to an undoped sheet, unlike a metal that is evaporated straight onto one. The free sheet's edges are moved rigidly, which leaves out the contact's screening of the gap and the mixing of their states. Barriers read from transistors can be far lower. Only pure Fe, Co and Ni have spin, and no charge density wave is looked for, though a contact's free top layer can relax into one. The sheet can shift one thin slab's work function by up to about 0.3 eV.", "definitions": "The electron barrier is the sheet's conduction edge less the Fermi level, and the hole barrier the Fermi level less its valence edge. The spacing is between the two facing planes of atoms. The work of separation parts the two without letting either relax.", "free_sheet": {"structure": "1T", "lattice_A": [3.959, 3.959], "ionisation_energy_eV": 4.578, "electron_affinity_eV": 3.926}, "values": {"electron_barrier_eV": 0.678, "hole_barrier_eV": -0.027, "work_function_of_slab_underside_eV": 4.827, "vacuum_level_change_on_adding_sheet_eV": -0.242, "rigid_work_of_separation_J_per_m2": 0.299, "spacing_between_outer_planes_A": 3.541}, "cells": [{"contact_thickness": "2 layers", "contact_strains": [-0.0057, -0.0057], "area_A2": 176.42, "weight": 0.683, "values": {"electron_barrier_eV": 0.655, "hole_barrier_eV": -0.003, "work_function_of_slab_underside_eV": 4.807, "vacuum_level_change_on_adding_sheet_eV": -0.247, "rigid_work_of_separation_J_per_m2": 0.305, "spacing_between_outer_planes_A": 3.523}, "largest_force_eV_per_A": 0.023, "structure_from_learned_potential": {"cell_A": [[-3.959, 13.713, 0.0], [-9.896, -10.285, 0.0], [0.0, 0.0, 30.813]], "symbols": ["Te", "Pt", "Te", "Te", "Pt", "Te", "Te", "Pt", "Te", "Te", "Pt", "Te", "Te", "Pt", "Te", "Te", "Pt", "Te", "Te", "Pt", "Te", "Te", "Pt", "Te", "Te", "Pt", "Te", "Te", "Pt", "Te", "Te", "Pt", "Te", "Te", "Pt", "Te", "Te", "Pt", "Te", "Te", "Te", "Te", "Te", "Te", "Te", "Te", "Te", "Te", "Te", "Te", "Te", "Te", "Te", "Te", "Te", "V", "V", "V", "V", "V", "V", "V", "V", "V", "V", "V", "V", "V", "V", "V", "V", "Te", "Te", "Te", "Te", "Te", "Te", "Te", "Te", "Te", "Te", "Te", "Te", "Te", "Te", "Te", "Te", "Te", "Te", "Te", "Te", "Te", "Te", "Te", "Te", "Te", "Te", "Te", "Te", "Te", "Te", "Te", "Te", "V", "V", "V", "V", "V", "V", "V", "V", "V", "V", "V", "V", "V", "V", "V", "V", "Te", "Te", "Te", "Te", "Te", "Te", "Te", "Te", "Te", "Te", "Te", "Te", "Te", "Te", "Te", "Te"], "positions_A": [[-9.258, -7.722, 23.791], [-9.268, -5.438, 22.352], [-7.275, -6.571, 20.944], [-11.256, -4.291, 23.768], [-11.254, -2.019, 22.315], [-9.274, -3.166, 20.908], [-13.219, -0.879, 23.769], [-13.218, 1.405, 22.34], [-11.247, 0.272, 20.895], [-7.288, -4.297, 23.78], [-7.285, -2.026, 22.323], [-5.286, -3.181, 20.928], [-9.27, -0.877, 23.731], [-9.265, 1.411, 22.31], [-7.278, 0.253, 20.902], [-11.232, 2.548, 23.758], [-11.238, 4.85, 22.359], [-9.261, 3.718, 20.92], [-5.314, -0.893, 23.771], [-5.314, 1.398, 22.348], [-3.315, 0.246, 20.962], [-7.297, 2.541, 23.767], [-7.295, 4.84, 22.364], [-5.326, 3.69, 20.945], [-9.262, 5.985, 23.806], [-9.261, 8.268, 22.372], [-7.292, 7.122, 20.936], [-1.337, -0.893, 23.79], [-1.348, 1.407, 22.381], [0.64, 0.282, 20.955], [-3.344, 2.546, 23.79], [-3.346, 4.836, 22.365], [-1.364, 3.692, 20.966], [-5.321, 5.979, 23.806], [-5.314, 8.258, 22.368], [-3.361, 7.113, 20.927], [-7.284, 9.398, 23.812], [-7.279, 11.677, 22.367], [-5.303, 10.531, 20.937], [-2.98, 10.288, 17.402], [-5.434, 7.717, 17.422], [-1.961, 6.845, 17.387], [-7.91, 5.136, 17.418], [-4.426, 4.288, 17.368], [-0.98, 3.415, 17.327], [-10.402, 2.564, 17.4], [-6.914, 1.726, 17.394], [-3.458, 0.875, 17.336], [-0.018, 0.0, 17.34], [-9.398, -0.861, 17.413], [-5.938, -1.702, 17.4], [-2.487, -2.552, 17.388], [-8.408, -4.307, 17.388], [-4.954, -5.148, 17.425], [-7.433, -7.737, 17.375], [-3.462, 8.28, 15.701], [-5.939, 5.718, 15.703], [-2.468, 4.864, 15.65], [-8.412, 3.138, 15.7], [-4.956, 2.29, 15.656], [-1.483, 1.421, 15.619], [-10.882, 0.559, 15.697], [-7.426, -0.288, 15.694], [-3.968, -1.151, 15.668], [-4.456, 11.695, 15.669], [-9.886, -2.857, 15.687], [-6.426, -3.72, 15.702], [-6.93, 9.132, 15.714], [-8.892, -6.29, 15.652], [-9.393, 6.564, 15.707], [-11.866, 3.982, 15.662], [-11.379, -1.43, 13.991], [-3.966, 6.298, 13.98], [-10.378, -4.846, 13.962], [-6.44, 3.727, 13.982], [-2.975, 2.865, 13.942], [-9.381, -8.291, 13.944], [-8.904, 1.141, 13.993], [-5.454, 0.28, 13.97], [-1.984, -0.594, 13.951], [-12.361, 1.982, 13.973], [-7.908, -2.289, 13.99], [-4.452, -3.161, 13.989], [-4.954, 9.696, 13.99], [-6.902, -5.715, 13.982], [-7.418, 7.143, 14.0], [-9.878, 4.571, 13.985], [-2.969, 10.285, 10.42], [-5.443, 7.714, 10.42], [-1.979, 6.856, 10.42], [-7.917, 5.142, 10.42], [-4.453, 4.285, 10.42], [-0.99, 3.428, 10.42], [-10.391, 2.571, 10.42], [-6.928, 1.714, 10.42], [-3.464, 0.857, 10.42], [0.0, 0.0, 10.42], [-9.402, -0.857, 10.42], [-5.938, -1.714, 10.42], [-2.474, -2.571, 10.42], [-8.412, -4.285, 10.42], [-4.948, -5.142, 10.42], [-7.422, -7.714, 10.42], [-3.464, 8.285, 8.713], [-5.938, 5.714, 8.713], [-2.474, 4.857, 8.713], [-8.412, 3.143, 8.713], [-4.948, 2.286, 8.713], [-1.484, 1.428, 8.713], [-10.886, 0.571, 8.713], [-7.422, -0.286, 8.713], [-3.959, -1.143, 8.713], [-4.453, 11.713, 8.713], [-9.896, -2.857, 8.713], [-6.433, -3.714, 8.713], [-6.928, 9.142, 8.713], [-8.907, -6.285, 8.713], [-9.402, 6.571, 8.713], [-11.876, 4.0, 8.713], [-11.381, -1.428, 7.0], [-3.959, 6.285, 7.0], [-10.391, -4.857, 7.0], [-6.433, 3.714, 7.0], [-2.969, 2.857, 7.0], [-9.402, -8.285, 7.0], [-8.907, 1.143, 7.0], [-5.443, 0.286, 7.0], [-1.979, -0.571, 7.0], [-12.371, 2.0, 7.0], [-7.917, -2.286, 7.0], [-4.453, -3.143, 7.0], [-4.948, 9.713, 7.0], [-6.928, -5.714, 7.0], [-7.422, 7.142, 7.0], [-9.896, 4.571, 7.0]]}, "structure_after_dft": {"cell_A": [[-3.959, 13.713, 0.0], [-9.896, -10.285, 0.0], [0.0, 0.0, 30.813]], "symbols": ["Te", "Pt", "Te", "Te", "Pt", "Te", "Te", "Pt", "Te", "Te", "Pt", "Te", "Te", "Pt", "Te", "Te", "Pt", "Te", "Te", "Pt", "Te", "Te", "Pt", "Te", "Te", "Pt", "Te", "Te", "Pt", "Te", "Te", "Pt", "Te", "Te", "Pt", "Te", "Te", "Pt", "Te", "Te", "Te", "Te", "Te", "Te", "Te", "Te", "Te", "Te", "Te", "Te", "Te", "Te", "Te", "Te", "Te", "V", "V", "V", "V", "V", "V", "V", "V", "V", "V", "V", "V", "V", "V", "V", "V", "Te", "Te", "Te", "Te", "Te", "Te", "Te", "Te", "Te", "Te", "Te", "Te", "Te", "Te", "Te", "Te", "Te", "Te", "Te", "Te", "Te", "Te", "Te", "Te", "Te", "Te", "Te", "Te", "Te", "Te", "Te", "Te", "V", "V", "V", "V", "V", "V", "V", "V", "V", "V", "V", "V", "V", "V", "V", "V", "Te", "Te", "Te", "Te", "Te", "Te", "Te", "Te", "Te", "Te", "Te", "Te", "Te", "Te", "Te", "Te"], "positions_A": [[-9.227, -7.629, 23.656], [-9.215, -5.354, 22.231], [-7.205, -6.483, 20.872], [-11.194, -4.214, 23.632], [-11.188, -1.926, 22.23], [-9.21, -3.081, 20.817], [-13.138, -0.777, 23.685], [-13.143, 1.51, 22.283], [-11.176, 0.381, 20.862], [-7.248, -4.223, 23.663], [-7.23, -1.948, 22.237], [-5.238, -3.09, 20.832], [-9.203, -0.804, 23.643], [-9.196, 1.499, 22.263], [-7.231, 0.328, 20.852], [-11.156, 2.654, 23.691], [-11.166, 4.95, 22.298], [-9.192, 3.81, 20.898], [-5.246, -0.812, 23.641], [-5.251, 1.479, 22.241], [-3.265, 0.34, 20.81], [-7.209, 2.614, 23.688], [-7.23, 4.929, 22.326], [-5.295, 3.78, 20.892], [-9.2, 6.098, 23.732], [-9.2, 8.365, 22.287], [-7.221, 7.209, 20.916], [-1.298, -0.769, 23.651], [-1.288, 1.504, 22.221], [0.739, 0.377, 20.89], [-3.267, 2.63, 23.632], [-3.283, 4.926, 22.243], [-1.303, 3.791, 20.813], [-5.231, 6.061, 23.714], [-5.247, 8.356, 22.322], [-3.313, 7.228, 20.877], [-7.239, 9.526, 23.703], [-7.219, 11.778, 22.237], [-5.212, 10.622, 20.898], [-2.966, 10.186, 17.446], [-5.382, 7.676, 17.464], [-1.965, 6.859, 17.444], [-7.832, 5.127, 17.465], [-4.423, 4.348, 17.423], [-0.948, 3.383, 16.982], [-10.351, 2.477, 17.404], [-6.947, 1.796, 17.472], [-3.439, 0.847, 16.983], [0.086, -0.18, 17.38], [-9.44, -0.84, 17.494], [-5.91, -1.728, 17.078], [-2.396, -2.686, 17.433], [-8.37, -4.336, 17.074], [-4.827, -5.249, 17.485], [-7.291, -7.889, 17.42], [-3.541, 8.284, 15.647], [-5.955, 5.82, 15.661], [-2.673, 5.115, 15.629], [-8.431, 3.264, 15.676], [-5.197, 2.563, 15.674], [-1.146, 1.084, 15.566], [-11.018, 0.518, 15.662], [-7.679, -0.027, 15.719], [-3.644, -1.458, 15.589], [-4.388, 11.481, 15.633], [-10.105, -2.618, 15.678], [-6.088, -4.02, 15.638], [-6.801, 9.011, 15.668], [-8.539, -6.624, 15.612], [-9.211, 6.493, 15.684], [-11.764, 3.793, 15.641], [-11.418, -1.428, 13.856], [-3.997, 6.319, 13.829], [-10.292, -4.909, 14.197], [-6.474, 3.78, 13.864], [-2.916, 2.805, 14.198], [-9.264, -8.416, 13.823], [-8.961, 1.191, 13.92], [-5.414, 0.25, 14.235], [-1.876, -0.713, 13.805], [-12.357, 1.905, 13.879], [-7.843, -2.322, 14.235], [-4.352, -3.257, 13.836], [-4.935, 9.63, 13.854], [-6.787, -5.814, 13.855], [-7.382, 7.119, 13.878], [-9.857, 4.552, 13.916], [-2.969, 10.285, 10.52], [-5.443, 7.714, 10.52], [-1.979, 6.856, 10.52], [-7.917, 5.142, 10.52], [-4.453, 4.285, 10.52], [-0.99, 3.428, 10.52], [-10.391, 2.571, 10.52], [-6.928, 1.714, 10.52], [-3.464, 0.857, 10.52], [0.0, 0.0, 10.52], [-9.402, -0.857, 10.52], [-5.938, -1.714, 10.52], [-2.474, -2.571, 10.52], [-8.412, -4.285, 10.52], [-4.948, -5.142, 10.52], [-7.422, -7.714, 10.52], [-3.464, 8.285, 8.823], [-5.938, 5.714, 8.823], [-2.474, 4.857, 8.823], [-8.412, 3.143, 8.823], [-4.948, 2.286, 8.823], [-1.484, 1.428, 8.823], [-10.886, 0.571, 8.823], [-7.422, -0.286, 8.823], [-3.959, -1.143, 8.823], [-4.453, 11.713, 8.823], [-9.896, -2.857, 8.823], [-6.433, -3.714, 8.823], [-6.928, 9.142, 8.823], [-8.907, -6.285, 8.823], [-9.402, 6.571, 8.823], [-11.876, 4.0, 8.823], [-11.381, -1.428, 7.098], [-3.959, 6.285, 7.098], [-10.391, -4.857, 7.098], [-6.433, 3.714, 7.098], [-2.969, 2.857, 7.098], [-9.402, -8.285, 7.098], [-8.907, 1.143, 7.098], [-5.443, 0.286, 7.098], [-1.979, -0.571, 7.098], [-12.371, 2.0, 7.098], [-7.917, -2.286, 7.098], [-4.453, -3.143, 7.098], [-4.948, 9.713, 7.098], [-6.928, -5.714, 7.098], [-7.422, 7.142, 7.098], [-9.896, 4.571, 7.098]]}}, {"contact_thickness": "2 layers", "contact_strains": [0.0123, 0.0123], "area_A2": 217.14, "weight": 0.317, "values": {"electron_barrier_eV": 0.73, "hole_barrier_eV": -0.079, "work_function_of_slab_underside_eV": 4.871, "vacuum_level_change_on_adding_sheet_eV": -0.232, "rigid_work_of_separation_J_per_m2": 0.284, "spacing_between_outer_planes_A": 3.578}, "largest_force_eV_per_A": 0.026, "structure_from_learned_potential": {"cell_A": [[15.834, 0.0, 0.0], [-7.917, 13.713, 0.0], [0.0, 0.0, 30.556]], "symbols": ["Te", "Pt", "Te", "Te", "Pt", "Te", "Te", "Pt", "Te", "Te", "Pt", "Te", "Te", "Pt", "Te", "Te", "Pt", "Te", "Te", "Pt", "Te", "Te", "Pt", "Te", "Te", "Pt", "Te", "Te", "Pt", "Te", "Te", "Pt", "Te", "Te", "Pt", "Te", "Te", "Pt", "Te", "Te", "Pt", "Te", "Te", "Pt", "Te", "Te", "Pt", "Te", "Te", "Te", "Te", "Te", "Te", "Te", "Te", "Te", "Te", "Te", "Te", "Te", "Te", "Te", "Te", "Te", "Te", "Te", "Te", "V", "V", "V", "V", "V", "V", "V", "V", "V", "V", "V", "V", "V", "V", "V", "V", "V", "V", "V", "Te", "Te", "Te", "Te", "Te", "Te", "Te", "Te", "Te", "Te", "Te", "Te", "Te", "Te", "Te", "Te", "Te", "Te", "Te", "Te", "Te", "Te", "Te", "Te", "Te", "Te", "Te", "Te", "Te", "Te", "Te", "Te", "Te", "Te", "Te", "Te", "Te", "Te", "V", "V", "V", "V", "V", "V", "V", "V", "V", "V", "V", "V", "V", "V", "V", "V", "V", "V", "V", "Te", "Te", "Te", "Te", "Te", "Te", "Te", "Te", "Te", "Te", "Te", "Te", "Te", "Te", "Te", "Te", "Te", "Te", "Te"], "positions_A": [[10.157, 2.418, 23.538], [10.162, 4.693, 22.092], [12.144, 3.529, 20.682], [8.192, 5.832, 23.534], [8.187, 8.117, 22.104], [10.179, 6.985, 20.676], [6.208, 9.258, 23.532], [6.195, 11.549, 22.114], [8.179, 10.414, 20.714], [4.214, 12.688, 23.549], [4.226, 14.98, 22.131], [6.189, 13.835, 20.689], [14.134, 2.406, 23.548], [14.119, 4.688, 22.107], [16.114, 3.549, 20.706], [12.137, 5.828, 23.529], [12.137, 8.124, 22.121], [14.103, 6.978, 20.7], [10.156, 9.273, 23.541], [10.166, 11.555, 22.105], [12.15, 10.404, 20.687], [8.18, 12.687, 23.533], [8.183, 14.972, 22.103], [10.158, 13.835, 20.665], [18.078, 2.407, 23.528], [18.083, 4.699, 22.115], [20.063, 3.56, 20.686], [16.095, 5.838, 23.532], [16.096, 8.123, 22.102], [18.077, 6.984, 20.687], [14.122, 9.255, 23.554], [14.124, 11.543, 22.122], [16.098, 10.41, 20.679], [12.145, 12.697, 23.536], [12.136, 14.979, 22.098], [14.122, 13.818, 20.709], [22.029, 2.396, 23.542], [22.034, 4.69, 22.129], [23.996, 3.56, 20.69], [20.058, 5.843, 23.556], [20.061, 8.119, 22.105], [22.042, 6.958, 20.694], [18.078, 9.265, 23.519], [18.08, 11.552, 22.095], [20.061, 10.396, 20.678], [16.108, 12.693, 23.534], [16.099, 14.982, 22.11], [18.095, 13.853, 20.699], [-4.575, 12.268, 17.181], [-4.161, 8.658, 17.179], [-1.257, 10.832, 17.175], [1.662, 12.981, 17.161], [-0.813, 7.226, 17.156], [2.09, 9.382, 17.188], [5.016, 11.564, 17.17], [-0.428, 3.615, 17.149], [2.509, 5.759, 17.166], [5.413, 7.953, 17.167], [8.341, 10.099, 17.14], [0.009, 0.001, 17.179], [2.918, 2.168, 17.185], [5.845, 4.337, 17.179], [8.74, 6.494, 17.176], [6.259, 0.738, 17.146], [9.185, 2.877, 17.165], [12.092, 5.069, 17.176], [12.504, 1.444, 17.182], [-3.332, 10.586, 15.489], [-2.914, 6.983, 15.488], [0.01, 9.15, 15.491], [2.923, 11.303, 15.496], [0.425, 5.536, 15.478], [3.334, 7.701, 15.493], [6.248, 9.868, 15.479], [0.841, 1.922, 15.494], [3.759, 4.085, 15.49], [6.667, 6.256, 15.489], [9.594, 8.412, 15.485], [-6.657, 12.036, 15.488], [4.164, 0.484, 15.494], [7.092, 2.657, 15.481], [10.006, 4.815, 15.5], [-0.415, 12.747, 15.481], [10.429, 1.199, 15.486], [13.328, 3.37, 15.486], [5.841, 13.48, 15.488], [-2.501, 12.514, 13.81], [-2.078, 8.907, 13.812], [0.84, 11.066, 13.809], [3.756, 13.231, 13.812], [1.259, 7.465, 13.808], [4.166, 9.627, 13.809], [7.09, 11.796, 13.808], [1.673, 3.847, 13.809], [4.586, 6.017, 13.814], [7.503, 8.179, 13.807], [-5.41, 10.347, 13.81], [2.089, 0.245, 13.81], [5.002, 2.409, 13.809], [7.925, 4.577, 13.811], [10.838, 6.735, 13.81], [8.341, 0.965, 13.806], [11.253, 3.133, 13.811], [-1.666, 5.298, 13.806], [14.589, 1.688, 13.812], [-4.584, 12.27, 10.371], [-4.167, 8.661, 10.371], [-1.25, 10.826, 10.371], [1.667, 12.991, 10.371], [-0.833, 7.217, 10.371], [2.084, 9.383, 10.371], [5.0, 11.548, 10.371], [-0.417, 3.609, 10.371], [2.5, 5.774, 10.371], [5.417, 7.939, 10.371], [8.334, 10.104, 10.371], [0.0, 0.0, 10.371], [2.917, 2.165, 10.371], [5.834, 4.33, 10.371], [8.751, 6.496, 10.371], [6.25, 0.722, 10.371], [9.167, 2.887, 10.371], [12.084, 5.052, 10.371], [12.501, 1.444, 10.371], [-3.334, 10.585, 8.69], [-2.917, 6.977, 8.69], [0.0, 9.142, 8.69], [2.917, 11.307, 8.69], [0.417, 5.533, 8.69], [3.334, 7.698, 8.69], [6.25, 9.864, 8.69], [0.833, 1.925, 8.69], [3.75, 4.09, 8.69], [6.667, 6.255, 8.69], [9.584, 8.42, 8.69], [-6.667, 12.029, 8.69], [4.167, 0.481, 8.69], [7.084, 2.646, 8.69], [10.001, 4.812, 8.69], [-0.417, 12.751, 8.69], [10.417, 1.203, 8.69], [13.334, 3.368, 8.69], [5.834, 13.472, 8.69], [-2.5, 12.51, 7.0], [-2.084, 8.901, 7.0], [0.833, 11.067, 7.0], [3.75, 13.232, 7.0], [1.25, 7.458, 7.0], [4.167, 9.623, 7.0], [7.084, 11.788, 7.0], [1.667, 3.849, 7.0], [4.584, 6.014, 7.0], [7.5, 8.18, 7.0], [-5.417, 10.345, 7.0], [2.084, 0.241, 7.0], [5.0, 2.406, 7.0], [7.917, 4.571, 7.0], [10.834, 6.736, 7.0], [8.334, 0.962, 7.0], [11.251, 3.128, 7.0], [-1.667, 5.293, 7.0], [14.584, 1.684, 7.0]]}, "structure_after_dft": {"cell_A": [[15.834, 0.0, 0.0], [-7.917, 13.713, 0.0], [0.0, 0.0, 30.556]], "symbols": ["Te", "Pt", "Te", "Te", "Pt", "Te", "Te", "Pt", "Te", "Te", "Pt", "Te", "Te", "Pt", "Te", "Te", "Pt", "Te", "Te", "Pt", "Te", "Te", "Pt", "Te", "Te", "Pt", "Te", "Te", "Pt", "Te", "Te", "Pt", "Te", "Te", "Pt", "Te", "Te", "Pt", "Te", "Te", "Pt", "Te", "Te", "Pt", "Te", "Te", "Pt", "Te", "Te", "Te", "Te", "Te", "Te", "Te", "Te", "Te", "Te", "Te", "Te", "Te", "Te", "Te", "Te", "Te", "Te", "Te", "Te", "V", "V", "V", "V", "V", "V", "V", "V", "V", "V", "V", "V", "V", "V", "V", "V", "V", "V", "V", "Te", "Te", "Te", "Te", "Te", "Te", "Te", "Te", "Te", "Te", "Te", "Te", "Te", "Te", "Te", "Te", "Te", "Te", "Te", "Te", "Te", "Te", "Te", "Te", "Te", "Te", "Te", "Te", "Te", "Te", "Te", "Te", "Te", "Te", "Te", "Te", "Te", "Te", "V", "V", "V", "V", "V", "V", "V", "V", "V", "V", "V", "V", "V", "V", "V", "V", "V", "V", "V", "Te", "Te", "Te", "Te", "Te", "Te", "Te", "Te", "Te", "Te", "Te", "Te", "Te", "Te", "Te", "Te", "Te", "Te", "Te"], "positions_A": [[10.144, 2.417, 23.506], [10.153, 4.683, 22.069], [12.142, 3.514, 20.695], [8.192, 5.824, 23.505], [8.176, 8.109, 22.1], [10.171, 6.988, 20.69], [6.196, 9.248, 23.511], [6.187, 11.542, 22.115], [8.165, 10.408, 20.726], [4.204, 12.675, 23.529], [4.219, 14.97, 22.134], [6.177, 13.827, 20.709], [14.127, 2.401, 23.527], [14.111, 4.68, 22.103], [16.11, 3.545, 20.72], [12.121, 5.813, 23.5], [12.129, 8.116, 22.126], [14.09, 6.972, 20.718], [10.144, 9.263, 23.52], [10.156, 11.544, 22.102], [12.144, 10.394, 20.711], [8.174, 12.685, 23.51], [8.174, 14.964, 22.098], [10.148, 13.824, 20.683], [18.073, 2.392, 23.503], [18.075, 4.689, 22.119], [20.054, 3.557, 20.706], [16.085, 5.829, 23.514], [16.087, 8.112, 22.104], [18.068, 6.974, 20.709], [14.116, 9.246, 23.54], [14.114, 11.532, 22.127], [16.084, 10.399, 20.7], [12.129, 12.69, 23.512], [12.13, 14.968, 22.088], [14.114, 13.798, 20.719], [22.022, 2.382, 23.516], [22.025, 4.681, 22.133], [23.975, 3.549, 20.699], [20.048, 5.836, 23.54], [20.053, 8.109, 22.104], [22.033, 6.945, 20.712], [18.07, 9.259, 23.496], [18.071, 11.542, 22.089], [20.053, 10.388, 20.697], [16.104, 12.686, 23.51], [16.091, 14.97, 22.099], [18.093, 13.848, 20.712], [-4.576, 12.265, 17.144], [-4.156, 8.657, 17.143], [-1.264, 10.836, 17.137], [1.66, 12.979, 17.115], [-0.808, 7.228, 17.111], [2.089, 9.384, 17.154], [5.019, 11.569, 17.132], [-0.434, 3.614, 17.097], [2.512, 5.753, 17.124], [5.409, 7.955, 17.127], [8.345, 10.096, 17.084], [0.007, 0.005, 17.142], [2.921, 2.17, 17.148], [5.847, 4.343, 17.144], [8.738, 6.497, 17.137], [6.259, 0.745, 17.095], [9.188, 2.877, 17.124], [12.092, 5.069, 17.14], [12.501, 1.442, 17.146], [-3.34, 10.581, 15.442], [-2.901, 6.984, 15.446], [0.013, 9.169, 15.451], [2.932, 11.297, 15.456], [0.43, 5.534, 15.438], [3.323, 7.698, 15.453], [6.243, 9.874, 15.44], [0.844, 1.926, 15.453], [3.773, 4.076, 15.444], [6.659, 6.269, 15.444], [9.607, 8.398, 15.443], [-6.655, 12.044, 15.449], [4.157, 0.482, 15.454], [7.102, 2.678, 15.439], [10.007, 4.82, 15.46], [-0.425, 12.749, 15.439], [10.429, 1.187, 15.442], [13.306, 3.368, 15.442], [5.847, 13.492, 15.441], [-2.507, 12.514, 13.762], [-2.074, 8.908, 13.764], [0.843, 11.072, 13.761], [3.76, 13.226, 13.763], [1.255, 7.467, 13.762], [4.165, 9.623, 13.761], [7.093, 11.798, 13.762], [1.678, 3.845, 13.762], [4.583, 6.017, 13.765], [7.504, 8.184, 13.762], [-5.414, 10.344, 13.762], [2.088, 0.246, 13.76], [5.01, 2.405, 13.762], [7.928, 4.587, 13.761], [10.846, 6.731, 13.76], [8.339, 0.966, 13.761], [11.244, 3.13, 13.761], [-1.665, 5.295, 13.761], [14.589, 1.694, 13.763], [-4.584, 12.27, 10.412], [-4.167, 8.661, 10.412], [-1.25, 10.826, 10.412], [1.667, 12.991, 10.412], [-0.833, 7.217, 10.412], [2.084, 9.383, 10.412], [5.0, 11.548, 10.412], [-0.417, 3.609, 10.412], [2.5, 5.774, 10.412], [5.417, 7.939, 10.412], [8.334, 10.104, 10.412], [0.0, 0.0, 10.412], [2.917, 2.165, 10.412], [5.834, 4.33, 10.412], [8.751, 6.496, 10.412], [6.25, 0.722, 10.412], [9.167, 2.887, 10.412], [12.084, 5.052, 10.412], [12.501, 1.444, 10.412], [-3.334, 10.585, 8.74], [-2.917, 6.977, 8.74], [0.0, 9.142, 8.74], [2.917, 11.307, 8.74], [0.417, 5.533, 8.74], [3.334, 7.698, 8.74], [6.25, 9.864, 8.74], [0.833, 1.925, 8.74], [3.75, 4.09, 8.74], [6.667, 6.255, 8.74], [9.584, 8.42, 8.74], [-6.667, 12.029, 8.74], [4.167, 0.481, 8.74], [7.084, 2.646, 8.74], [10.001, 4.812, 8.74], [-0.417, 12.751, 8.74], [10.417, 1.203, 8.74], [13.334, 3.368, 8.74], [5.834, 13.472, 8.74], [-2.5, 12.51, 7.039], [-2.084, 8.901, 7.039], [0.833, 11.067, 7.039], [3.75, 13.232, 7.039], [1.25, 7.458, 7.039], [4.167, 9.623, 7.039], [7.084, 11.788, 7.039], [1.667, 3.849, 7.039], [4.584, 6.014, 7.039], [7.5, 8.18, 7.039], [-5.417, 10.345, 7.039], [2.084, 0.241, 7.039], [5.0, 2.406, 7.039], [7.917, 4.571, 7.039], [10.834, 6.736, 7.039], [8.334, 0.962, 7.039], [11.251, 3.128, 7.039], [-1.667, 5.293, 7.039], [14.584, 1.684, 7.039]]}}], "notes_on_the_results": {"notes": ["in the first cell, the contact's top layer has distorted, by up to 0.44 Å, as in a charge density wave that fits this cell or by the sheet's pull, while the slab's bottom was held flat, so the barriers and the step in the vacuum level include any change that this makes in the contact"]}, "run_times": ["starting structure from the learned potential PET-MAD, 2 runs (135 to 162 atoms): 44 to 54 s each on 16 vCPUs (AMD EPYC).", "r²SCAN+rVV10 relaxation in our DFT code, 3 runs (135 to 162 atoms): 1,412 to 4,097 s each on 60 vCPUs (AMD EPYC).", "r²SCAN+rVV10 single point in our DFT code, 2 runs (135 to 162 atoms): 268 to 335 s each on 60 vCPUs (AMD EPYC).", "r²SCAN+rVV10 single points on the whole and its two parts in our DFT code, 2 runs (135 to 162 atoms): 385 to 480 s each on 60 vCPUs (AMD EPYC, Intel Xeon)."]}